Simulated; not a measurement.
{"formula": "Na2TlInSe4", "space_group": "I-4", "property": "band gap", "method": {"name": "HSE06, without phonons or spin–orbit coupling, but for the values that name the coupling", "program": "dft", "known_error": "In our tests on 150 semiconductors to which it gave 1 to 4 eV, HSE06 missed the measured gap by 0.3 eV on average, and was up to about 1 eV too narrow in ionic ones."}, "notes": ["The change that spin–orbit coupling makes to the gap is from HSE06 made self-consistent with it.", "In our tests on 16 gaps under 4 eV, HSE06 with the coupling was 0.2 eV narrower than measured on average, and it can be 1 eV narrower in an ionic crystal."], "structure": {"cell": {"a": 6.863, "c": 10.214}, "sites": [["Na", "2a", 0, 0, 0], ["Na", "2c", 0, 0.5, 0.25], ["Tl", "2b", 0, 0, 0.5], ["In", "2d", 0, 0.5, 0.75], ["Se", "8g", 0.2204, 0.2547, 0.6281]], "relaxed_in": "r²SCAN+rVV10", "starting_structure": "a calculated one from the Alexandria database"}, "values": {"band_gap_eV": 1.85, "gap_type": "direct", "valence_top_at": "Γ", "conduction_bottom_at": "Γ", "least_direct_gap_eV": 1.85, "band_gap_with_spin_orbit_eV": 1.79, "least_direct_gap_with_spin_orbit_eV": 1.79}, "ground_state": {"method": "r²SCAN+rVV10", "program": "dft", "energy_above_hull_meV_per_atom": 37, "band_gap_eV": 1.37, "band_gap_with_spin_orbit_eV": 1.33, "magnetic_order": "none"}, "run_times": {"this_property": ["HSE06 single point, 2 runs (8 atoms): 11 s (16 k-points) and 24 s (4×4×4 k-mesh) on 16 vCPUs (Intel Xeon).", "HSE06+SOC single point (8 atoms, 16 k-points): 73 s on 16 vCPUs (Intel Xeon).", "Together these used 29 vCPU-minutes."]}}